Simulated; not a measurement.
{"formula": "Sr3Mn2Cu2P4", "space_group": "P-3m1", "property": "altermagnetism and spin splitting", "method": {"name": "r²SCAN", "program": "dft", "known_error": "Its classing of a given order agreed with a second analysis for all 137 antiferromagnets in our tests, so it is as sure as the calculated order and structure."}, "notes": ["In the calculated order, spins are opposed in all of the Mn–Mn pairs at 2.89 Å and in none at 4.12 Å. The real crystal's pattern can be another.", "The remaining notes are on the crystal's structure and ground state.", "A non-collinear magnetic order, of which none was calculated, may be lower.", "r²SCAN can give a metal moments that are too large, or that the real one lacks, and can choose the wrong order."], "caution": "The crystal's structure or ground state is in some doubt; see the notes after the results.", "values": {"is_altermagnet": false, "largest_spin_moment_within_a_sphere_μB": 3.86}, "structure": {"cell": {"a": 4.124, "c": 15.597}, "sites": [["Sr", "1a", 0, 0, 0], ["Sr", "2c", 0, 0, 0.2721], ["Mn", "2d", "1/3", "2/3", 0.4475], ["Cu", "2d", "1/3", "2/3", 0.8634], ["P", "2d", "1/3", "2/3", 0.136], ["P", "2d", "1/3", "2/3", 0.6013]], "relaxed_in": "r²SCAN", "starting_structure": "a calculated one from the Alexandria database"}, "ground_state": {"method": "r²SCAN", "program": "dft", "energy_above_hull_meV_per_atom": 8, "magnetic_order": "antiferromagnetic"}, "notes_on_the_results": {"notes": ["It isn't an altermagnet, since an inversion takes one spin's atoms to the other's, which makes the two spins' bands the same at every k-point. None of the orders that were searched is one.", "The remaining notes are on the crystal's structure and ground state.", "The ground state's bands, in r²SCAN, touch or overlap only slightly, and that functional can close a real gap."]}}